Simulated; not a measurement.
{"formula": "V4W3Ru", "space_group": "Pmmm", "property": "Bader charges", "method": {"name": "r²SCAN, with Bader's analysis of the density", "program": "our DFT code", "known_error": "In our tests on over 100 crystals, our DFT code's and VASP's mean charges of an element differed by 0.01 e in the median, and by about 0.3 e at most, in perchlorates, where our DFT code's match a calculation with all the electrons."}, "notes": ["Sites are numbered by element in the order of the structure's list, and are given only where an element's atoms differ by 0.05 e or more.", "A Bader charge is not an oxidation state: in a salt it's usually smaller, and in an alloy it also counts how the atoms share the space.", "Our own script averages the atoms' charges, and gives any maximum of the density on a bond between two like atoms of a non-metal or metalloid to those atoms.", "Electrons between the atoms, as in an electride, count as an atom's unless the density has a maximum there.", "The values leave out spin–orbit coupling."], "structure": {"cell": {"a": 3.043, "b": 4.315, "c": 8.614}, "sites": [["V", "1a", 0, 0, 0], ["V", "1c", 0, 0, 0.5], ["V", "2r", 0, 0.5, 0.2535], ["W", "1f", 0.5, 0.5, 0], ["W", "2s", 0.5, 0, 0.2527], ["Ru", "1h", 0.5, 0.5, 0.5]], "relaxed_in": "r²SCAN", "starting_structure": "a calculated one from the Alexandria database"}, "values": {"mean_charges_e": {"V": 0.83, "W": -0.69, "Ru": -1.25}, "charges_of_unlike_sites_e": {"V1": 0.76, "V2": 0.9, "V3": 0.83, "W1": -0.73, "W2": -0.67}, "mean_basin_volumes_Å3": {"V": 9.9, "W": 18.4, "Ru": 18.4}}, "ground_state": {"method": "r²SCAN", "program": "our DFT code", "energy_above_hull_meV_per_atom": 21, "magnetic_order": "none"}, "run_times": {"this_property": ["Our DFT code, r²SCAN single point with Bader charges (8 atoms, 704 k-points): 38 s on 4 vCPUs (AMD EPYC)."]}}